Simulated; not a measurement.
{"material": "amorphous Ta₇₇Y₂₃ oxide", "family": "amorphous high-κ oxides", "design": {"base": "Ta", "second": "Y", "second_percent": 23, "third": null, "third_percent": 0, "fourth": null, "fourth_percent": 0, "nitrogen": 0}, "nominal_atomic_percent": {"O": 69.42, "Ta": 23.55, "Y": 7.03}, "method": "One cell of this glass, which learned potentials quenched from the melt and DFT then relaxed. One cell's values scatter about the glass's. Springs kept the hot anions from pairing. So fast a quench leaves more disorder than a real glass has, and the composition may really crystallise or unmix. VASP then calculated the cells in r²SCAN+rVV10 at one k-point, without spin. A learned potential proposes how the ions follow a strain or a field, and directions in which it slides are pinned. That can leave one cell's modulus a fifth too high. The moduli are Voigt's averages, an upper bound. Neighbours are counted within 1.32 times the cation's usual distance to its three nearest anions, and their means are over the cations. The mean bond length averages each kind of bond's median. The formation energy is from the elements' crystals and molecules, with no correction. The electrons' responses are plain r²SCAN's. The spectrum is of independent electrons on a finer mesh, with the empty bands raised by HSE06's shift. Tauc's line is fitted where α is 30,000 to 200,000 per cm, and no gap is given where it ends well below the cells' lowest transitions. The index is at 633 nm, from ε∞ in a finite field, with that spectrum's dispersion.", "check_against_measurements": {"summary": "Against measurements on dense films and bulk glasses of oxides and oxynitrides, this method's mean error, and its root-mean-square error in a change, were: density 1% low and 5% (45 cases); Young's modulus 18% low and 21% (29 cases); index 1% high and 3% (34 cases); dielectric constant κ 3% low and 37% (76 cases); Tauc gap 13% low and 23% (31 cases, and 1 with no value). Over amorphous materials of all sorts, they were 1% high and 2% for 50 bond lengths, and 1% high and 13% for 53 coordination numbers. No formation energy or thermal conductivity was compared.", "properties": {"density": {"bar": "met", "least_change_taken_as_resolved": "12%"}, "Young's modulus": {"bar": "missed, with an error in a change of 21% (23% among films), against a bar of 11% and 64% for predicting no change", "least_change_taken_as_resolved": "26%"}, "refractive index": {"bar": "missed, with an error in a change of 4.1% among films, against a bar of 3.5% and 19% for predicting no change", "least_change_taken_as_resolved": "7%"}, "dielectric constant κ": {"bar": "missed, with an error in a change of 37% (45% among films), against a bar of 15% and 90% for predicting no change", "least_change_taken_as_resolved": "57%"}, "Tauc gap": {"bar": "missed, with an error in a change of 23%, against a bar of 9% and 39% for predicting no change", "least_change_taken_as_resolved": "26%"}, "mean bond length": {"bar": "missed, with an error in a change of 2.7% among films, against a bar of 2% and 22% for predicting no change", "least_change_taken_as_resolved": "4%"}, "mean coordination number": {"bar": "missed, with an error in a change of 13% (15% among films), against a bar of 10% and 69% for predicting no change", "least_change_taken_as_resolved": "17%"}}}, "atoms_in_the_cell": {"O": 68, "Ta": 23, "Y": 7}, "density_g_per_cm3": 7.401, "youngs_modulus_gpa": 96.155, "mean_coordination": 5.9, "mean_bond_length_angstrom": 2.046, "formation_energy_ev_per_atom": -3.222, "static_dielectric_constant": 17.84, "refractive_index": 2.094, "tauc_gap_ev": 4.79, "bulk_modulus_gpa": 80.615, "shear_modulus_gpa": 36.948, "electronic_dielectric_constant": 4.22, "hse06_gap_between_levels_at_gamma_ev": 4.738, "failures": [], "structure_from_the_learned_potential": {"cubic_cell_side_angstrom": 11.018, "positions_angstrom": {"O": [[10.338, 1.244, 0.311], [6.734, 2.445, 0.403], [1.885, 0.319, 0.476], [4.725, 6.996, 10.91], [4.095, 6.459, 3.009], [7.654, 10.974, 8.505], [0.642, 4.49, 7.701], [1.578, 9.159, 7.174], [0.411, 5.27, 10.399], [2.104, 6.857, 6.718], [9.089, 3.762, 0.483], [1.923, 1.61, 5.981], [10.069, 9.176, 7.095], [3.86, 10.331, 6.869], [6.387, 4.999, 10.687], [4.19, 8.19, 8.495], [9.39, 3.536, 8.634], [7.255, 7.205, 0.896], [6.496, 9.207, 10.35], [10.807, 6.984, 8.418], [5.147, 4.279, 6.46], [1.875, 7.731, 2.75], [8.406, 10.415, 0.782], [4.614, 1.529, 8.786], [5.909, 5.739, 8.242], [7.988, 9.2, 3.013], [6.976, 2.698, 8.918], [3.311, 10.533, 2.965], [0.17, 9.865, 10.133], [10.782, 9.803, 2.284], [5.689, 10.608, 1.332], [7.215, 7.867, 7.593], [5.608, 8.072, 2.342], [7.398, 7.175, 5.021], [4.044, 10.344, 10.288], [4.836, 1.786, 6.024], [0.099, 8.366, 4.789], [4.307, 3.418, 3.637], [8.52, 0.997, 3.047], [10.968, 1.382, 3.131], [10.639, 7.465, 0.865], [10.355, 6.109, 6.135], [7.747, 9.944, 5.997], [1.361, 2.592, 10.167], [3.277, 4.887, 9.744], [1.587, 4.513, 2.169], [2.3, 4.575, 4.885], [4.285, 4.571, 1.39], [10.772, 3.308, 5.553], [10.426, 0.907, 8.491], [5.291, 9.424, 4.351], [9.021, 8.483, 9.508], [4.25, 1.795, 1.163], [10.126, 6.432, 3.118], [3.449, 8.913, 1.189], [2.963, 8.586, 4.857], [6.636, 4.845, 4.765], [9.431, 3.761, 3.323], [6.329, 2.199, 3.3], [4.847, 7.194, 6.082], [1.967, 0.557, 8.466], [2.791, 3.21, 7.708], [6.608, 4.782, 2.229], [9.784, 0.922, 5.773], [7.697, 2.529, 5.56], [8.621, 5.724, 9.483], [8.177, 5.222, 6.838], [1.85, 7.887, 10.07]], "Ta": [[5.621, 3.064, 1.813], [6.958, 9.209, 1.192], [0.675, 0.781, 9.97], [7.865, 3.916, 10.184], [6.228, 5.965, 6.401], [7.057, 8.962, 4.593], [8.334, 9.313, 7.861], [10.882, 8.055, 10.135], [9.778, 0.302, 1.814], [1.61, 4.261, 9.428], [0.111, 8.039, 2.894], [3.133, 4.794, 3.093], [0.4, 7.673, 6.569], [3.798, 8.677, 3.18], [3.542, 1.101, 7.318], [9.713, 5.284, 7.95], [3.397, 8.383, 6.714], [3.614, 8.43, 10.29], [9.635, 2.066, 4.211], [3.582, 0.008, 1.14], [5.607, 6.208, 1.498], [1.503, 3.485, 6.166], [5.932, 3.014, 5.031]], "Y": [[0.455, 0.009, 6.779], [6.832, 7.094, 9.676], [8.558, 1.779, 7.516], [8.842, 5.398, 4.593], [4.857, 3.866, 8.636], [10.572, 4.935, 1.486], [6.151, 0.546, 10.098]]}}, "structure_relaxed_by_dft": {"cubic_cell_side_angstrom": 10.963, "positions_angstrom": {"O": [[10.237, 1.253, 0.238], [6.783, 2.39, 0.41], [1.844, 0.319, 0.478], [4.737, 6.948, 10.924], [4.081, 6.466, 3.028], [7.601, 10.901, 8.43], [0.639, 4.484, 7.669], [1.569, 9.076, 7.222], [0.373, 5.302, 10.302], [2.101, 6.791, 6.648], [9.091, 3.715, 0.502], [1.943, 1.603, 5.945], [10.021, 9.125, 7.074], [3.853, 10.27, 6.877], [6.338, 4.882, 10.576], [4.183, 8.115, 8.475], [9.356, 3.483, 8.599], [7.232, 7.173, 0.914], [6.388, 9.135, 10.291], [10.748, 6.94, 8.36], [5.158, 4.23, 6.469], [1.859, 7.682, 2.746], [8.328, 10.405, 0.699], [4.592, 1.538, 8.776], [5.797, 5.755, 8.21], [8.027, 9.175, 2.963], [6.961, 2.63, 8.856], [3.257, 10.539, 2.968], [0.144, 9.8, 10.074], [10.735, 9.764, 2.222], [5.651, 10.562, 1.345], [7.169, 7.775, 7.53], [5.664, 8.053, 2.462], [7.363, 7.141, 4.978], [4.002, 10.3, 10.241], [4.837, 1.756, 6.004], [0.092, 8.4, 4.778], [4.318, 3.434, 3.628], [8.45, 0.998, 2.999], [10.906, 1.384, 3.048], [10.557, 7.416, 0.881], [10.283, 6.07, 6.1], [7.711, 9.851, 5.931], [1.324, 2.583, 10.128], [3.261, 4.89, 9.746], [1.584, 4.507, 2.107], [2.259, 4.539, 4.833], [4.293, 4.579, 1.407], [10.669, 3.267, 5.589], [10.371, 0.879, 8.391], [5.235, 9.467, 4.378], [8.947, 8.403, 9.466], [4.249, 1.823, 1.084], [10.055, 6.416, 3.145], [3.491, 8.879, 1.228], [2.886, 8.628, 4.864], [6.561, 4.842, 4.72], [9.437, 3.755, 3.292], [6.279, 2.145, 3.262], [4.814, 7.181, 6.006], [1.957, 0.546, 8.42], [2.759, 3.212, 7.705], [6.648, 4.755, 2.194], [9.745, 0.864, 5.688], [7.701, 2.547, 5.448], [8.583, 5.659, 9.457], [8.102, 5.179, 6.827], [1.853, 7.847, 10.068]], "Ta": [[5.636, 3.055, 1.784], [6.936, 9.178, 1.181], [0.657, 0.761, 9.897], [7.869, 3.823, 10.137], [6.199, 5.955, 6.378], [7.01, 8.914, 4.502], [8.277, 9.239, 7.804], [10.825, 7.978, 10.086], [9.726, 0.318, 1.763], [1.609, 4.246, 9.389], [0.093, 8.018, 2.886], [3.106, 4.8, 3.064], [0.394, 7.625, 6.524], [3.788, 8.697, 3.224], [3.532, 1.1, 7.304], [9.671, 5.24, 7.915], [3.381, 8.331, 6.708], [3.627, 8.385, 10.271], [9.564, 2.05, 4.165], [3.557, 0.038, 1.135], [5.59, 6.204, 1.564], [1.487, 3.465, 6.146], [5.876, 3.008, 4.993]], "Y": [[0.476, 10.938, 6.69], [6.802, 7.022, 9.643], [8.524, 1.752, 7.423], [8.774, 5.338, 4.577], [4.864, 3.862, 8.681], [10.511, 4.958, 1.476], [6.151, 0.542, 10.049]]}}, "run_times": ["melt and quench on the learned potential PET-MAD-S 1.6, 6 runs (98 atoms): 3,336 to 4,563 s each on 4 vCPUs (Intel Xeon).", "r²SCAN+rVV10 relaxation in VASP, 6 runs (98 atoms): 467 to 918 s each on 16 vCPUs (AMD EPYC, Intel Xeon).", "r²SCAN response to a field in VASP, 4 runs (98 atoms): 1,255 to 2,391 s each on 16 vCPUs (AMD EPYC, Intel Xeon).", "r²SCAN+rVV10 force constants in VASP, 4 runs (98 atoms): 394 to 748 s each on 16 vCPUs (AMD EPYC, Intel Xeon).", "r²SCAN+rVV10 elastic constants in VASP, 6 runs (98 atoms): 728 to 3,315 s each on 16 vCPUs (AMD EPYC, Intel Xeon).", "HSE06 levels in VASP, 4 runs (98 atoms): 221 to 450 s each on 16 vCPUs (AMD EPYC, Intel Xeon).", "r²SCAN optical spectrum in VASP, 4 runs (98 atoms): 665 to 1,255 s each on 16 vCPUs (AMD EPYC, Intel Xeon)."]}